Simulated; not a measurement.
{"formula": "K2LiInAs2", "space_group": "Cmce", "property": "point defect", "of": {"defect": "Li on In's site"}, "method": {"name": "HSE06 supercell at one k-point, with the atoms held where r²SCAN+rVV10 left them after a search in PBEsol, and corrected for its size", "program": "VASP 6.6.1, with our DFT code for the band gap and the permittivities, and pydefect 0.10.1 for the correction", "known_error": "This sort of defect wasn't checked systematically, but donors' levels deeper than 0.1 eV were 0.3 eV from measured ones on average, and anion vacancies' 0.5 eV; it binds localised holes less deeply than our study in r²SCAN, by up to 2 eV in the widest gaps."}, "notes": ["Charges from +2 to −2 were calculated, in a supercell of 48 atoms whose images lie 11.9 Å apart. There, at one mean-value k-point, away from Γ, VASP relaxed 17 defect structures with PBEsol, and then, with r²SCAN+rVV10, the best at each charge that the defect held. A relaxation stops, often at its first step in the second functional, once it is predicted to gain under 4 meV more in the first or 8 meV in the second, and that gain is counted. One that runs out of steps may have up to 50 meV left. The size correction (after Kumagai and Oba) uses a static permittivity of 9.0 to 14.0 by axis.", "This Li has no valence electron left to give once the defect's charge is −2, so at 0 the further holes are on the host's atoms. Only the nearest neighbours are listed, so longer bonds may be left out.", "The remaining notes are on the crystal's structure and ground state.", "The gap in r²SCAN+rVV10 is typically 20 to 30% too narrow, by our tests."], "caution": "Some of these results are doubtful; see the notes after them.", "structure": {"cell": {"a": 12.818, "b": 15.461, "c": 6.367}, "sites": [["K", "8e", 0.25, 0.1766, 0.25], ["K", "8f", 0, 0.1741, 0.7263], ["Li", "8d", 0.3805, 0, 0], ["In", "8d", 0.1319, 0, 0], ["As", "8e", 0.25, 0.3987, 0.25], ["As", "8f", 0, 0.0984, 0.2312]], "relaxed_in": "r²SCAN+rVV10", "starting_structure": "a measured one from the Crystallography Open Database"}, "values": {"host_band_gap_eV": 1.42, "stable_charges": [0, -1, -2], "transition_levels": [{"charges": "0/-1", "above_valence_band_eV": null, "below_conduction_band_eV": null}, {"charges": "-1/-2", "above_valence_band_eV": null, "below_conduction_band_eV": null}]}, "ground_state": {"method": "r²SCAN+rVV10", "program": "our DFT code", "energy_above_hull_meV_per_atom": 0, "magnetic_order": "none"}, "notes_on_the_results": {"notes": ["VASP then ran HSE06 on four of the defect's structures and on the perfect cell, with the atoms held. Those are the states that were stable in r²SCAN or might become so, and the hybrid hasn't tested any other charge. The valence-band top is the perfect cell's highest level, moved by r²SCAN's step from its k-point to the true top, and the gap of 1.4 eV is HSE06's by our DFT code.", "A carrier is widely spread in the hybrid. In so small a cell its exchange with itself and the size correction then make its level too deep, so that isn't settled. In our tests such acceptors came out 0.15 to 0.35 eV deeper than measured.", "As the Fermi level rises through the gap, the defect's charge goes from 0 to −1, then −2. (0/−1) isn't settled, and came out 0.14 eV above the valence-band top and 1.27 eV below the conduction-band bottom. (−1/−2) isn't settled, and came out 0.42 eV above the valence-band top and 1.00 eV below the conduction-band bottom. No positive state was found to be stable in the gap.", "Counting from the valence-band top, the study from r²SCAN+rVV10's energies, in the same gap, has (0/−1) not settled; (−1/−2) at 0.53 eV. That study's energy at a charge of −1 isn't plain r²SCAN's, whose self-interaction tends to spread a carrier. The trapped hole's energy is taken from its orbital, as calculated in the same structure without that carrier.", "At a charge of −2, it has 4 As at 2.72 to 2.75 Å, 3 Li at 3.09 to 3.16 Å and 1 In at 3.16 Å, where In had 4 As at 2.70 Å and 3 Li at 3.19 Å. At a charge of −1, with one unpaired electron and 62% of the atoms' spin on four As, it has 4 As at 2.70 Å, 3 Li at 3.14 to 3.20 Å and 1 In at 3.19 Å, where In had 4 As at 2.70 Å, 3 Li at 3.19 Å and 1 In at 3.38 Å. At a charge of 0, it has 4 As at 2.53 to 2.58 Å, 1 In at 2.81 Å and 2 Li at 3.08 Å, where In had 4 As at 2.70 Å and 3 Li at 3.19 Å (of which 1 Li is now 4.27 Å away), and lies 0.5 Å off the site, and 2 As atoms have moved 0.9 Å towards the defect's site, and two As have formed a bond of 2.70 Å.", "At a charge of −1 a carrier has a wide orbital, which in so small a cell gains up to 0.10 eV too much by exchange with itself, so it may be bound that much less. With self-interaction taken out, the study in r²SCAN traps a hole 0.53 eV from the valence-band top, at a charge of −1. Methods can differ by half an eV or more on such a carrier, even on one structure."]}, "run_times": {"this_property": ["Our DFT code, r²SCAN single point (24 atoms, 16 k-points): 22 s on 4 vCPUs (AMD EPYC).", "Our DFT code, r²SCAN single point (24 atoms, 72 k-points): 12 s on 16 vCPUs (AMD EPYC).", "Our DFT code, r²SCAN single point with band energies (24 atoms, 16 k-points, bands at 31 k-points): 12 s on 16 vCPUs (AMD EPYC).", "Our DFT code, r²SCAN single point with band energies, 3 runs (24 atoms, 16 k-points): from 27 s (bands at 9 k-points) to 31 s (bands at 5 k-points) on 4 vCPUs (AMD EPYC), summing to 86 s.", "Our DFT code, HSE06 single point with band energies (24 atoms, 45 k-points, bands at 1 k-point): 5.1 min on 32 vCPUs (AMD EPYC).", "Our DFT code, r²SCAN single point with band energies (24 atoms, 45 k-points, bands at 4 k-points): 12 s on 16 vCPUs (AMD EPYC).", "Our DFT code, r²SCAN DFPT Γ-point phonons, permittivity and Born charges with their ground state (24 atoms, 45 k-points, further k-points of its own for the field's response): 2.9 min on 16 vCPUs (AMD EPYC).", "pydefect, finite-size charge corrections, 24 runs: 2 to 3 s each on 4 vCPUs, summing to 53 s.", "Its runs, timed or not, include those on the perfect crystal, and the semilocal search for the defect's structures."]}}